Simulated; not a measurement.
{"formula": "YScSn", "space_group": "I4/mmm", "property": "relaxed structure and formation energy", "method": {"name": "r²SCAN", "program": "dft", "known_error": "On alloys and other crystals with few anions or none in our tests, it missed measured formation enthalpies by 0.05 eV per atom and volumes by 1.5% on average. Its competing phases and elements may have used any of our builds. Put on one zero, their energies agreed within 0.13 meV per atom in nine of ten, but about one magnetic run in fifty ended in another state."}, "notes": ["A learned potential took the relaxation's first steps, and DFT finished it. No distortion of lower symmetry was looked for, except any that an order of spins or orbitals brings, so the crystal may be unstable against one.", "The values with spin–orbit coupling rest on a further run, with no atom moved and the spins started along c. All the others leave it out.", "The hull is built from a list of measured and predicted phases of these elements, in the same method. Most of those were relaxed by a learned potential and then loosely by DFT, which in a few left the potential's cell as it was.", "In our tests the cohesive energies of 22 transition metals missed by 0.4 eV per atom on average, and a compound carries its elements' errors in proportion.", "The states at the Fermi level are averaged over about 0.1 eV.", "r²SCAN puts grey tin, the reference for Sn, about 0.1 eV per atom too far below white tin, the metal (against the real difference in Mehl et al., arXiv:2010.07168). So a metal's formation energy can be about 0.1 eV too high for each Sn atom, as our fit to measured intermetallics also finds, with a wide scatter. That changes its energy above the hull only where elemental Sn is a competing phase."], "caution": "Some of these results are doubtful; see the notes after them.", "structure": {"cell": {"a": 4.44, "c": 16.196}, "sites": [["Y", "4e", 0, 0, 0.1743], ["Sc", "4c", 0, 0.5, 0], ["Sn", "4e", 0, 0, 0.3701]], "relaxed_in": "r²SCAN", "before_relaxation": {"source": "a guess, made by putting other elements into another crystal's structure, and relaxing or resizing it with learned potentials", "space_group": "I4/mmm", "cell": {"a": 4.446, "c": 16.164}, "sites": [["Y", "4e", 0, 0, 0.1715], ["Sc", "4c", 0, 0.5, 0], ["Sn", "4e", 0, 0, 0.3693]]}}, "values": {"formation_energy_eV_per_atom": -0.761, "energy_above_hull_meV_per_atom": 0, "cohesive_energy_eV_per_atom": 4.56, "band_gap_eV": 0.0, "states_at_fermi_level_per_eV_per_atom": 0.62, "unenhanced_sommerfeld_coefficient_mJ_per_K2_per_mol_of_atoms": 1.47, "density_g_per_cm3": 5.25, "volume_Å3_per_atom": 26.61, "magnetic_order": "ferromagnetic", "kind_of_order_is_decided_in_this_method": true, "net_moment_μB_per_formula_unit": 0.89, "formation_energy_with_spin_orbit_eV_per_atom": -0.763, "band_gap_with_spin_orbit_eV": 0.0, "states_at_fermi_level_with_spin_orbit_per_eV_per_atom": 0.62, "dimensions_of_bonding": 3, "is_polar": false, "nearest_neighbours_Å": {"Sc–Sn": 3.06, "Y–Sn": 3.17}, "neighbours": {"Y": "5 Sn (1 at 3.17 and 4 at 3.22 Å), 4 Sc at 3.59 Å and 4 Y at 3.98 Å", "Sc": "4 Sn at 3.06 Å, 4 Sc at 3.14 Å and 4 Y at 3.59 Å", "Sn": "4 Sc at 3.06 Å and 5 Y (1 at 3.17 and 4 at 3.22 Å)"}, "lowest_mixture_of_other_formulas": [{"formula": "Y3Sc2Sn3", "space_group": "P6_3/mcm", "share_of_atoms": 0.889, "formation_energy_eV_per_atom": -0.837, "structure_is_by_analogy": true}, {"formula": "Sc", "share_of_atoms": 0.111}], "energy_above_that_mixture_meV_per_atom": -17}, "notes_on_the_results": {"notes": ["The formation energy is relative to hcp Y (ferromagnetic in r²SCAN, unlike the real metal; the moments lower that metal by about 40 meV per Y atom), hcp Sc (ferromagnetic in r²SCAN, unlike the real metal; the moments lower that metal by about 40 meV per Sc atom) and grey Sn.", "Learned potentials relaxed some other structures of this formula and put them higher, and DFT didn't calculate them, so one may still be lower. The nearest is in space group P4/nmm, and is estimated to lie about 20 meV per atom higher.", "The relaxed crystal is itself among the listed phases, one built by analogy with a form of AcScSn.", "DFT often gives a metal weak moments that the real one lacks, so this one's may not be real."]}, "run_times": {"relaxation_and_ground_state": ["The learned potential PET-MAD, first guess at the structure, which DFT may not use (6 atoms): 13 s on 4 vCPUs (AMD EPYC).", "r²SCAN single point, 11 runs: from 6 s (6 atoms, 243 k-points, light settings) to 30 s (6 atoms, 576 k-points, spin-polarised) on 4 vCPUs (Intel Xeon), summing to 3.3 min.", "r²SCAN single point, 4 runs (12 atoms, spin-polarised): from 19 s (128 k-points, light settings) to 69 s (288 k-points) on 16 vCPUs (Intel Xeon), summing to 2.6 min.", "r²SCAN relaxation, 2 runs (spin-polarised, 5 steps): 13 s (6 atoms, 243 k-points) and 21 s (12 atoms, 144 k-points) on 16 vCPUs.", "r²SCAN single point (6 atoms, 243 k-points, spin-polarised, light settings): 99 s on 4 vCPUs (Intel Xeon).", "r²SCAN relaxation (12 atoms, 144 k-points, spin-polarised, 4 steps): 1.9 min on 16 vCPUs (Intel Xeon).", "r²SCAN single point with band energies (6 atoms, 576 k-points, bands at 157 k-points, spin-polarised): 19 s on 16 vCPUs (Intel Xeon).", "r²SCAN single point with density of states (6 atoms, 147 k-points, 1,176-point k-mesh for the density of states, spin-polarised): 12 s on 16 vCPUs (Intel Xeon).", "r²SCAN+SOC single point with density of states (6 atoms, 147 k-points, 1,176-point k-mesh for the density of states): 29 s on 16 vCPUs (Intel Xeon).", "Together these used 1.9 vCPU-hours."]}}